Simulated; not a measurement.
{"formula": "Rb3Fe2Cl9", "space_group": "P-3m1", "property": "band gap", "method": {"name": "HSE06, without phonons or spin–orbit coupling", "program": "dft", "known_error": "In our tests on 44 magnetic insulators of 3d metals, HSE06 missed the measured gap, mostly an edge of absorption, by 0.7 eV on average, and was usually too wide."}, "notes": ["Excitations within a partly filled d shell can absorb light far below this gap.", "The remaining notes are on the crystal's structure and ground state.", "r²SCAN+U+rVV10 can choose the wrong magnetic order, or give one to a crystal that really has none."], "values": {"band_gap_eV": 3.01, "gap_type": "direct", "valence_top_at": "A", "conduction_bottom_at": "A", "least_direct_gap_eV": 3.01, "sizes_of_the_largest_moments_within_atomic_spheres_μB": {"Fe": 4.02, "Cl": 0.14}}, "structure": {"cell": {"a": 6.925, "c": 8.572}, "sites": [["Rb", "1a", 0, 0, 0], ["Rb", "2d", "1/3", "2/3", 0.3412], ["Fe", "2d", "1/3", "2/3", 0.8162], ["Cl", "3e", 0.5, 0, 0], ["Cl", "6i", 0.1707, 0.8293, 0.678]], "relaxed_in": "r²SCAN+U+rVV10 (U = 2.5 eV on Fe)", "starting_structure": "a calculated one from the Alexandria database"}, "ground_state": {"method": "r²SCAN+U+rVV10", "program": "dft", "energy_above_hull_meV_per_atom": 0, "band_gap_eV": 2.2, "magnetic_order": "antiferromagnetic"}, "run_times": {"this_property": ["HSE06 single point with band energies (14 atoms, 18 k-points, bands at 2 k-points, spin-polarised): 42 s on 16 vCPUs (AMD EPYC)."]}}